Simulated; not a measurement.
{"formula": "Na2CN2", "space_group": "C2/m", "property": "spin–orbit splittings at the band edges", "method": {"name": "r²SCAN with spin–orbit coupling", "program": "our DFT code", "known_error": "In our tests on 11 semiconductors with no atom heavier than tellurium, r²SCAN's split-off energies were typically 5% under the measured ones (in Carrier and Wei, arXiv:cond-mat/0403409), while its gaps are usually too narrow, and its spin splittings have had only one test against measurement (Sakano et al., arXiv:1205.3005)."}, "notes": ["The bands, and so the gap, were made self-consistent with spin–orbit coupling, with no atom moved.", "The crystal has an inversion, which with time reversal keeps every level twofold, so no band's spins are split.", "Coordinates of k are in the reciprocal axes of the conventional cell.", "The remaining notes are on the crystal's structure and ground state.", "The gap in r²SCAN is typically 20 to 30% too narrow, by our tests."], "caution": "The crystal's structure or ground state is in some doubt; see the notes after the results.", "values": {"r²SCAN_gap_without_the_coupling_eV": 3.75, "r²SCAN_gap_with_the_coupling_eV": 3.75, "valence_top_at": "near k = (0.02, 0.02, 0.49)", "conduction_bottom_at": "Γ", "valence_spin_splitting_meV": 0, "valence_spin_splitting_coefficient_α_eV_Å": 0, "conduction_spin_splitting_meV": 0, "conduction_spin_splitting_coefficient_α_eV_Å": 0}, "structure": {"cell": {"a": 5.016, "b": 4.953, "c": 5.439, "beta": 108.99}, "sites": [["Na", "4i", 0.3224, 0, 0.693], ["C", "2a", 0, 0, 0], ["N", "4i", 0.1625, 0, 0.2259]], "relaxed_in": "r²SCAN", "starting_structure": "a calculated one from the Materials Project"}, "ground_state": {"method": "r²SCAN", "program": "our DFT code", "energy_above_hull_meV_per_atom": 0, "magnetic_order": "none"}, "notes_on_the_results": {"notes": ["Without the coupling, neither edge is a threefold level that lies clear of the other bands, so no split-off energy is given.", "The remaining notes are on the crystal's structure and ground state.", "Only estimates put some other structures of this formula higher, so one may still be lower. They rest partly on a stored DFT result in ABINIT's r²SCAN, shifted by a fit to the scale of our DFT code's r²SCAN, and partly on a structure that a learned potential relaxed, and DFT didn't."]}, "run_times": {"this_property": ["Our DFT code, r²SCAN+SOC single point with band energies (5 atoms, 144 k-points, with a search for the band edges over many further k-points): 6 s on 16 vCPUs (AMD EPYC)."]}}